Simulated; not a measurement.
{"formula": "BaZrGe2O7", "space_group": "C2", "property": "dielectric response", "method": {"name": "r²SCAN perturbation theory, at 0 K", "program": "dft", "known_error": "In our tests against measurements, in r²SCAN, electronic permittivities under 5, in transition metals' compounds, were typically 10% off (4 crystals), and static ones under 20 were 4% off (85, mostly measured at room temperature)."}, "notes": ["The indices and the reflectance, at normal incidence, hold well below the gap and above the vibrations, and the polarisability is by Clausius and Mossotti's relation. A single permittivity is a mean over directions, and the single index and the reflectance follow from the mean electronic permittivity. The principal indices are listed lowest first, and the birefringence is their spread.", "Tensors have x along a and y in the plane of a and b, and a Born tensor is that of the atom at its site's listed position, with a row for each direction of the field. An element's sites are numbered in the structure's order.", "The listed frequencies are harmonic, at Γ and transverse, with each degenerate set given once. Stability away from Γ wasn't calculated.", "The static permittivity is for a cell that keeps its shape, so it leaves out any part from a piezoelectric strain.", "The remaining notes are on the crystal's structure and ground state.", "The gap in r²SCAN is typically 20 to 30% too narrow, by our tests."], "structure": {"cell": {"a": 7.39, "b": 8.972, "c": 4.878, "beta": 98.95}, "sites": [["Ba", "2a", 0, 0, 0], ["Zr", "2a", 0, 0.587, 0], ["Ge", "4c", 0.2139, 0.2656, 0.433], ["O", "2b", 0, 0.1872, 0.5], ["O", "4c", 0.1349, 0.7664, 0.2594], ["O", "4c", 0.1669, 0.4296, 0.2391], ["O", "4c", 0.2057, 0.628, 0.7733]], "relaxed_in": "r²SCAN", "starting_structure": "a calculated one from the Alexandria database"}, "values": {"static_permittivity": 13.7, "electronic_permittivity": 3.54, "ionic_permittivity": 10.1, "refractive_index": 1.88, "principal_refractive_indices": [1.856, 1.875, 1.911], "birefringence": 0.055, "reflectance_below_the_gap": 0.093, "electronic_polarisability_Å3_per_formula_unit": 17.5, "static_permittivity_tensor": [[15.3, 0, -3.1], [0, 10.4, 0], [-3.1, 0, 15.2]], "electronic_permittivity_tensor": [[3.62, 0, 0.08], [0, 3.52, 0], [0.08, 0, 3.48]], "born_charges_e": [{"site": "Ba", "mean": 2.7, "tensor": [[2.92, 0, 0.36], [0, 2.83, 0], [0.31, 0, 2.35]]}, {"site": "Zr", "mean": 5.46, "tensor": [[5.8, 0, -0.04], [0, 5.3, 0], [0.27, 0, 5.27]]}, {"site": "Ge", "mean": 3.66, "tensor": [[3.72, -0.36, 0.05], [-0.39, 3.47, -0.33], [-0.06, -0.13, 3.78]]}, {"site": "O1", "mean": -2.06, "tensor": [[-3.09, 0, 0.41], [0, -1.49, 0], [0.54, 0, -1.59]]}, {"site": "O2", "mean": -2.19, "tensor": [[-1.76, -0.27, -0.8], [-0.23, -2.19, -0.3], [-0.87, -0.42, -2.61]]}, {"site": "O3", "mean": -2.22, "tensor": [[-1.81, 0.64, -0.4], [0.74, -2.82, 1.19], [-0.46, 1.04, -2.04]]}, {"site": "O4", "mean": -2.3, "tensor": [[-2.97, -0.44, 0.79], [-0.38, -1.78, 0.66], [0.83, 0.71, -2.15]]}], "infrared_active_frequencies_cm-1": [47, 111, 120, 150, 158, 161, 194, 208, 209, 245, 267, 271, 299, 310, 324, 335, 337, 369, 382, 383, 447, 451, 498, 701, 714, 717, 747, 764, 839, 864], "permittivity_that_each_adds": [2.72, 0.17, 0.06, 0.13, 0.0, 0.27, 0.04, 1.09, 0.64, 0.91, 0.51, 1.08, 0.01, 0.0, 0.32, 0.13, 0.08, 0.15, 0.09, 0.06, 0.25, 0.33, 0.02, 0.4, 0.3, 0.05, 0.29, 0.01, 0.0, 0.0], "other_optical_frequencies_cm-1": [], "highest_polar_longitudinal_frequency_cm-1": 872}, "ground_state": {"method": "r²SCAN", "program": "dft", "energy_above_hull_meV_per_atom": 49, "magnetic_order": "none"}, "notes_on_the_results": {"notes": ["Of the 10.1 that the ions add to the mean permittivity, 2.72 comes from the vibration at 47 cm⁻¹ (kinetic energy 53% Ba, 27% O and 14% Zr), 1.09 from that at 208 cm⁻¹ (39% Zr, 37% O and 20% Ge) and 1.08 from that at 271 cm⁻¹ (76% O and 19% Ge). The polar vibrations' mean frequency, weighted by what each adds and taken over inverse squares, is 86 cm⁻¹.", "The lowest optical vibration's kinetic energy is 53% Ba, 27% O and 14% Zr, and the highest one's 97% O."]}, "run_times": {"this_property": ["r²SCAN DFPT Γ-point phonons, permittivity and Born charges with their ground state (11 atoms, 64 k-points, further k-points of its own for the field's response): 62 s on 16 vCPUs (Intel Xeon)."]}}